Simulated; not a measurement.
{"formula": "CsYAs2S7", "space_group": "C2", "property": "spin–orbit splittings at the band edges", "method": {"name": "r²SCAN with spin–orbit coupling", "program": "dft", "known_error": "In our tests on 11 semiconductors with no atom heavier than tellurium, r²SCAN's split-off energies were typically 5% under the measured ones (in Carrier and Wei, arXiv:cond-mat/0403409), while its gaps are usually too narrow, and its spin splittings have had only one test against measurement (Sakano et al., arXiv:1205.3005)."}, "notes": ["The bands, and so the gap, were made self-consistent with spin–orbit coupling, with no atom moved.", "The remaining notes are on the crystal's structure and ground state.", "The gap in r²SCAN+rVV10 is typically 20 to 30% too narrow, by our tests."], "structure": {"cell": {"a": 9.208, "b": 10.254, "c": 6.648, "beta": 99.16}, "sites": [["Cs", "2a", 0, 0, 0], ["Y", "2b", 0, 0.6186, 0.5], ["As", "4c", 0.1924, 0.2656, 0.5973], ["S", "2b", 0, 0.128, 0.5], ["S", "4c", 0.1226, 0.4273, 0.7616], ["S", "4c", 0.1631, 0.6468, 0.1924], ["S", "4c", 0.2083, 0.7968, 0.6692]], "relaxed_in": "r²SCAN+rVV10", "starting_structure": "a calculated one from the Open Quantum Materials Database"}, "values": {"r²SCAN_gap_without_the_coupling_eV": 1.91, "r²SCAN_gap_with_the_coupling_eV": 1.91, "valence_top_at": "Γ", "conduction_bottom_at": "Γ", "valence_spin_splitting_meV": 0, "valence_spin_splitting_coefficient_α_eV_Å": "under 0.05", "conduction_spin_splitting_meV": 0, "conduction_spin_splitting_coefficient_α_eV_Å": 0.06}, "ground_state": {"method": "r²SCAN+rVV10", "program": "dft", "energy_above_hull_meV_per_atom": 54, "magnetic_order": "none"}, "notes_on_the_results": {"notes": ["Without the coupling, neither edge is a threefold level that lies clear of the other bands, so no split-off energy is given.", "Spins at the valence edge: the band's two branches lie within 1 meV of each other. Near Γ they have no splitting that is linear in k, or one with a coefficient under 0.05 eV Å. The fit gives about 0.042, which is too small to be resolved here.", "Spins at the conduction edge: the band's two branches lie within 1 meV of each other. Near Γ they part by 2αk, with a linear coefficient α of 0.06 eV Å along [1 0 1] and next to nothing across it. The spins keep mostly to one axis, roughly along [1 0 −2]. Their component along it makes up 93% of their squared length, with each direction of k weighted by its splitting squared. Rashba's pattern makes up 25% of the spins' squared length, with the same weights."]}, "run_times": {"this_property": ["r²SCAN single point, 2 runs (11 atoms): 15 s (36 k-points) and 36 s (128 k-points) on 4 vCPUs (Intel Xeon).", "r²SCAN single point with band energies (11 atoms, 36 k-points, bands at 86 k-points): 13 s on 16 vCPUs (Intel Xeon).", "r²SCAN single point with band energies (11 atoms, 36 k-points, bands at 5 k-points): 16 s on 4 vCPUs (Intel Xeon).", "r²SCAN+SOC single point with band energies (11 atoms, 36 k-points, with a search for the band edges over many further k-points): 85 s on 16 vCPUs (Intel Xeon).", "Together these used 31 vCPU-minutes."]}}